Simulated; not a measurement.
{"formula": "C17H21N", "space_group": "P-1", "property": "electric field gradients and quadrupole couplings", "method": {"name": "r²SCAN+rVV10", "program": "dft", "known_error": "In our tests on 74 crystals, 83 quadrupole couplings of various elements lay typically 10% from the measured ones, and within 25% four times in five, though small ones can be far off."}, "notes": ["The gradients are for atoms at rest. Vzz is the tensor's principal value of largest size. A coupling is the size of eQVzz/h, for the isotope's tabulated quadrupole moment Q (Stone, IAEA, INDC(NDS)-0833, 2021). A site's number counts its element's sites in the structure's order.", "Our tests had no ²H, and no ¹⁴N in a molecule. Where water or a CH₃, NH₃ or NH₄ group turns, a measured coupling is an average, and can be far smaller.", "The remaining notes are on the crystal's structure and ground state.", "In a crystal of molecules, the gap in r²SCAN+rVV10 was typically 35 to 45% narrower than by G₀W₀ in our tests."], "caution": "Some of these results are doubtful; see the notes after them.", "structure": {"cell": {"a": 5.964, "b": 8.592, "c": 13.878, "alpha": 74.02, "beta": 78.48, "gamma": 69.99}, "sites": [["C", "2i", 0.0059, 0.2601, 0.1549], ["C", "2i", 0.0299, 0.2011, 0.8653], ["C", "2i", 0.0281, 0.0875, 0.1776], ["C", "2i", 0.0769, 0.2101, 0.4372], ["C", "2i", 0.0861, 0.7483, 0.2989], ["C", "2i", 0.1307, 0.1528, 0.7622], ["C", "2i", 0.137, 0.2191, 0.5372], ["C", "2i", 0.1736, 0.9662, 0.7781], ["C", "2i", 0.2006, 0.7277, 0.5533], ["C", "2i", 0.2161, 0.6231, 0.8247], ["C", "2i", 0.2254, 0.8064, 0.1191], ["C", "2i", 0.2492, 0.9536, 0.1541], ["C", "2i", 0.2783, 0.6974, 0.4465], ["C", "2i", 0.2956, 0.7752, 0.2221], ["C", "2i", 0.3938, 0.8494, 0.757], ["C", "2i", 0.395, 0.7428, 0.0331], ["C", "2i", 0.4158, 0.6769, 0.781], ["H", "2i", 0.0234, 0.3317, 0.8611], ["H", "2i", 0.099, 0.6111, 0.3169], ["H", "2i", 0.1357, 0.1169, 0.9262], ["H", "2i", 0.1611, 0.3032, 0.1209], ["H", "2i", 0.1567, 0.2886, 0.3732], ["H", "2i", 0.1438, 0.08, 0.4265], ["H", "2i", 0.1609, 0.3441, 0.5309], ["H", "2i", 0.2341, 0.4888, 0.8439], ["H", "2i", 0.2686, 0.8235, 0.5646], ["H", "2i", 0.2694, 0.6118, 0.6096], ["H", "2i", 0.292, 0.1883, 0.7272], ["H", "2i", 0.3005, 0.1204, 0.5621], ["H", "2i", 0.3169, 0.5614, 0.4477], ["H", "2i", 0.3282, 0.8133, 0.9608], ["H", "2i", 0.4075, 0.9926, 0.1201], ["H", "2i", 0.4392, 0.7331, 0.4098], ["H", "2i", 0.4173, 0.6087, 0.0397], ["H", "2i", 0.4121, 0.4156, 0.2342], ["H", "2i", 0.4278, 0.2448, 0.9685], ["H", "2i", 0.4776, 0.7045, 0.2387], ["H", "2i", 0.4514, 0.1068, 0.2766], ["N", "2i", 0.0724, 0.8005, 0.391]], "relaxed_in": "r²SCAN+rVV10", "starting_structure": "a measured one from the Crystallography Open Database"}, "values": {"sites": {"C1": {"Vzz_1e21_V_per_m2": 2.53, "asymmetry": 0.22}, "C2": {"Vzz_1e21_V_per_m2": -0.49, "asymmetry": 0.99}, "C3": {"Vzz_1e21_V_per_m2": 2.75, "asymmetry": 0.36}, "C4": {"Vzz_1e21_V_per_m2": 0.9, "asymmetry": 0.86}, "C5": {"Vzz_1e21_V_per_m2": 1.45, "asymmetry": 0.23}, "C6": {"Vzz_1e21_V_per_m2": 0.51, "asymmetry": 0.89}, "C7": {"Vzz_1e21_V_per_m2": 2.03, "asymmetry": 0.15}, "C8": {"Vzz_1e21_V_per_m2": 2.58, "asymmetry": 0.31}, "C9": {"Vzz_1e21_V_per_m2": 0.88, "asymmetry": 0.67}, "C10": {"Vzz_1e21_V_per_m2": 2.69, "asymmetry": 0.21}, "C11": {"Vzz_1e21_V_per_m2": 1.73, "asymmetry": 0.44}, "C12": {"Vzz_1e21_V_per_m2": 1.74, "asymmetry": 0.37}, "C13": {"Vzz_1e21_V_per_m2": 2.08, "asymmetry": 0.12}, "C14": {"Vzz_1e21_V_per_m2": 1.9, "asymmetry": 0.57}, "C15": {"Vzz_1e21_V_per_m2": 2.7, "asymmetry": 0.18}, "C16": {"Vzz_1e21_V_per_m2": 0.71, "asymmetry": 0.46}, "C17": {"Vzz_1e21_V_per_m2": 2.55, "asymmetry": 0.23}, "H1": {"Vzz_1e21_V_per_m2": 2.76, "asymmetry": 0.01, "isotope": "2H", "quadrupole_coupling_size_MHz": 0.19, "highest_NQR_line_MHz": 0.143}, "H2": {"Vzz_1e21_V_per_m2": 2.43, "asymmetry": 0.05, "isotope": "2H", "quadrupole_coupling_size_MHz": 0.168, "highest_NQR_line_MHz": 0.128}, "H3": {"Vzz_1e21_V_per_m2": 2.74, "asymmetry": 0.01, "isotope": "2H", "quadrupole_coupling_size_MHz": 0.189, "highest_NQR_line_MHz": 0.142}, "H4": {"Vzz_1e21_V_per_m2": 2.87, "asymmetry": 0.07, "isotope": "2H", "quadrupole_coupling_size_MHz": 0.198, "highest_NQR_line_MHz": 0.152}, "H5": {"Vzz_1e21_V_per_m2": 2.83, "asymmetry": 0.0, "isotope": "2H", "quadrupole_coupling_size_MHz": 0.195, "highest_NQR_line_MHz": 0.147}, "H6": {"Vzz_1e21_V_per_m2": 2.73, "asymmetry": 0.01, "isotope": "2H", "quadrupole_coupling_size_MHz": 0.189, "highest_NQR_line_MHz": 0.142}, "H7": {"Vzz_1e21_V_per_m2": 2.51, "asymmetry": 0.04, "isotope": "2H", "quadrupole_coupling_size_MHz": 0.173, "highest_NQR_line_MHz": 0.132}, "H8": {"Vzz_1e21_V_per_m2": 2.95, "asymmetry": 0.07, "isotope": "2H", "quadrupole_coupling_size_MHz": 0.204, "highest_NQR_line_MHz": 0.156}, "H9": {"Vzz_1e21_V_per_m2": 2.79, "asymmetry": 0.02, "isotope": "2H", "quadrupole_coupling_size_MHz": 0.193, "highest_NQR_line_MHz": 0.145}, "H10": {"Vzz_1e21_V_per_m2": 2.82, "asymmetry": 0.02, "isotope": "2H", "quadrupole_coupling_size_MHz": 0.195, "highest_NQR_line_MHz": 0.147}, "H11": {"Vzz_1e21_V_per_m2": 2.8, "asymmetry": 0.02, "isotope": "2H", "quadrupole_coupling_size_MHz": 0.194, "highest_NQR_line_MHz": 0.146}, "H12": {"Vzz_1e21_V_per_m2": 2.73, "asymmetry": 0.03, "isotope": "2H", "quadrupole_coupling_size_MHz": 0.189, "highest_NQR_line_MHz": 0.143}, "H13": {"Vzz_1e21_V_per_m2": 2.52, "asymmetry": 0.05, "isotope": "2H", "quadrupole_coupling_size_MHz": 0.174, "highest_NQR_line_MHz": 0.132}, "H14": {"Vzz_1e21_V_per_m2": 2.76, "asymmetry": 0.02, "isotope": "2H", "quadrupole_coupling_size_MHz": 0.19, "highest_NQR_line_MHz": 0.144}, "H15": {"Vzz_1e21_V_per_m2": 2.87, "asymmetry": 0.09, "isotope": "2H", "quadrupole_coupling_size_MHz": 0.199, "highest_NQR_line_MHz": 0.153}, "H16": {"Vzz_1e21_V_per_m2": 2.78, "asymmetry": 0.03, "isotope": "2H", "quadrupole_coupling_size_MHz": 0.192, "highest_NQR_line_MHz": 0.145}, "H17": {"Vzz_1e21_V_per_m2": 2.78, "asymmetry": 0.04, "isotope": "2H", "quadrupole_coupling_size_MHz": 0.192, "highest_NQR_line_MHz": 0.146}, "H18": {"Vzz_1e21_V_per_m2": 2.9, "asymmetry": 0.07, "isotope": "2H", "quadrupole_coupling_size_MHz": 0.201, "highest_NQR_line_MHz": 0.154}, "H19": {"Vzz_1e21_V_per_m2": 2.8, "asymmetry": 0.03, "isotope": "2H", "quadrupole_coupling_size_MHz": 0.193, "highest_NQR_line_MHz": 0.147}, "H20": {"Vzz_1e21_V_per_m2": 2.94, "asymmetry": 0.06, "isotope": "2H", "quadrupole_coupling_size_MHz": 0.203, "highest_NQR_line_MHz": 0.156}, "H21": {"Vzz_1e21_V_per_m2": 2.84, "asymmetry": 0.07, "isotope": "2H", "quadrupole_coupling_size_MHz": 0.196, "highest_NQR_line_MHz": 0.15}, "N": {"Vzz_1e21_V_per_m2": -10.9, "asymmetry": 0.03, "Vzz_axis": "at 71° to its shortest bond (to C)", "isotope": "14N", "quadrupole_coupling_size_MHz": 5.39, "highest_NQR_line_MHz": 4.09}}}, "ground_state": {"method": "r²SCAN+rVV10", "program": "dft", "energy_above_hull_meV_per_atom": 132, "magnetic_order": "none"}, "notes_on_the_results": {"notes": ["By Löwdin's projections, N's p orbital along the axis of Vzz holds 1.67 electrons, and the two across it 1.13 each on average. These counts move charge from anions to cations, so they compare only between sites with like neighbours, and to about 0.03 electron. In our tests such counts followed large changes of a gradient, but not always those of about 10%.", "Where the asymmetry is near 1, Vzz's sign and axis say little."]}, "run_times": {"this_property": ["r²SCAN+rVV10 single point with electric field gradients (78 atoms, 72 k-points): 20 s on 16 vCPUs (AMD EPYC).", "r²SCAN+rVV10 single point (78 atoms, 72 k-points): 63 s on 16 vCPUs (Intel Xeon).", "Together these used 22 vCPU-minutes."]}}